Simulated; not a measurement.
{"formula": "Rb4Cd2PbSn", "space_group": "Amm2", "property": "orbital make-up of the electronic states", "method": {"name": "r²SCAN, with Löwdin's projections of the states", "program": "our DFT code", "known_error": "In our tests on 61 crystals, our DFT code and VASP agreed within 0.05 eV on a centre and 1 point on a share nine times in ten, but another choice of orbitals often changes a share by 10 to 60% of itself, and typically moves a centre by 0.1 eV, or by 0.3 for an early metal's d and 0.7 for a metal's p."}, "notes": ["Our DFT code projects the states on free atoms' orbitals, made orthogonal by Löwdin's method, and our own script averages over energy, so counts and shares are approximate.", "A shell's centre is the mean energy of the middle 80% of its filled states, over all its element's atoms, and its marks are the means around their 10% and 90% points. Its count includes its share of the bonds, so a formally empty shell has one too.", "In our tests against measurement (in arXiv:1505.05245 and arXiv:2007.11150), r²SCAN put the d states of Zn and Cd 1.6 to 3.2 eV too high.", "Energies are from the valence-band top, and states are counted down to −17 eV. A shell may have gaps between its marks, so its centre is a mean and needn't be a level. Weight in a distant band can pull a mark far out, and the centre too.", "The shares of the highest filled and the lowest empty state are means over any states that are degenerate with them. Those within 0.3 eV can differ, since a flatter band nearby can outweigh that state.", "These states are calculated without spin–orbit coupling, which would split Pb 6p, Rb 4p and Sn 5p.", "The remaining notes are on the crystal's structure and ground state.", "Without spin–orbit coupling, the gap in r²SCAN of a compound of Pb, Bi or Po can be far wider than the real one, as it is in PbTe and Bi₂Te₃."], "caution": "Some of these results are doubtful; see the notes after them.", "structure": {"cell": {"a": 6.759, "b": 11.486, "c": 8.768}, "sites": [["Rb", "4d", 0, 0.1697, 0], ["Rb", "4e", 0.5, 0.1712, 0.2919], ["Cd", "4c", 0.2515, 0, 0.6499], ["Pb", "2a", 0, 0, 0.39], ["Sn", "2b", 0.5, 0, 0.9032]], "relaxed_in": "r²SCAN", "starting_structure": "a calculated one from the Open Quantum Materials Database"}, "values": {"filled_shells": {"Rb 4p": {"electrons_per_atom": 6.0, "centre_eV": -12.7, "lower_mark_eV": -12.8, "upper_mark_eV": -12.5}, "Cd 4d": {"electrons_per_atom": 10.0, "centre_eV": -8.9, "lower_mark_eV": -9.2, "upper_mark_eV": -8.7}, "Pb 6s": {"electrons_per_atom": 1.8, "centre_eV": -7.99, "lower_mark_eV": -9.5, "upper_mark_eV": -5.5}, "Pb 6p": {"electrons_per_atom": 3.9, "centre_eV": -1.0, "lower_mark_eV": -3.1, "upper_mark_eV": -0.2}, "Sn 5s": {"electrons_per_atom": 1.7, "centre_eV": -6.35, "lower_mark_eV": -7.8, "upper_mark_eV": -3.1}, "Sn 5p": {"electrons_per_atom": 3.9, "centre_eV": -1.04, "lower_mark_eV": -3.2, "upper_mark_eV": -0.3}}, "shares_within_0.3_eV_of_the_valence_band_top_percent": {"Pb 6p": 45, "Sn 5p": 36, "Cd 4d": 1, "the rest": 18}, "shares_within_0.3_eV_of_the_conduction_band_bottom_percent": {"Sn 5p": 9, "Pb 6p": 8, "the rest": 82}, "shares_of_the_highest_filled_state_percent": {"Sn 5p": 44, "Pb 6p": 44, "Cd 4d": 1, "the rest": 11}, "shares_of_the_lowest_empty_state_percent": {"Sn 5p": 10, "Pb 6p": 8, "the rest": 82}}, "ground_state": {"method": "r²SCAN", "program": "our DFT code", "energy_above_hull_meV_per_atom": 0, "magnetic_order": "none"}, "notes_on_the_results": {"notes": ["The highest energy at which Rb 4p holds most of the states is −12.47 eV, and the next band begins 2.80 eV above that.", "The rest of the states lies in shells that aren't named, such as most elements' outer s, or in no orbital, as between the atoms. At the conduction-band bottom it is so large that the named shells are a poor description. Most metals' empty p shells aren't projected on, so their neighbours' counts and shares take in part of that weight."]}, "run_times": {"this_property": ["Our DFT code, r²SCAN single point with density of states (8 atoms, 5×5×5 k-mesh, 8×8×8 k-mesh for the density of states): 56 s on 16 vCPUs (Intel Xeon)."]}}